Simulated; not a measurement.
{"formula": "Ba2Cd2O2SeS", "space_group": "P3m1", "property": "electric field gradients and quadrupole couplings", "method": {"name": "r²SCAN+rVV10", "program": "dft", "known_error": "In our tests on 74 crystals, 83 quadrupole couplings of various elements lay typically 10% from the measured ones, and within 25% four times in five, though small ones can be far off."}, "notes": ["The gradients are for atoms at rest. Vzz is the tensor's principal value of largest size. A coupling is the size of eQVzz/h, for the isotope's tabulated quadrupole moment Q (Stone, IAEA, INDC(NDS)-0833, 2021). A site's number counts its element's sites in the structure's order.", "The remaining notes are on the crystal's structure and ground state.", "The gap of an oxide of Zn, Cd, In or tetravalent Sn in r²SCAN+rVV10 is often half the real one."], "values": {"sites": {"Ba1": {"Vzz_1e21_V_per_m2": 16.2, "asymmetry": 0.0, "isotope": "137Ba", "quadrupole_coupling_size_MHz": 92.7, "highest_NQR_line_MHz": 46.3}, "Ba2": {"Vzz_1e21_V_per_m2": 14.9, "asymmetry": 0.0, "isotope": "137Ba", "quadrupole_coupling_size_MHz": 85.2, "highest_NQR_line_MHz": 42.6}, "Cd1": {"Vzz_1e21_V_per_m2": -9.19, "asymmetry": 0.0}, "Cd2": {"Vzz_1e21_V_per_m2": -9.65, "asymmetry": 0.0}, "O1": {"Vzz_1e21_V_per_m2": 6.73, "asymmetry": 0.0, "Vzz_axis": "along c (towards a neighbouring Cd)", "isotope": "17O", "quadrupole_coupling_size_MHz": 4.16, "highest_NQR_line_MHz": 1.25}, "O2": {"Vzz_1e21_V_per_m2": 7.03, "asymmetry": 0.0, "Vzz_axis": "along c (towards a neighbouring Cd)", "isotope": "17O", "quadrupole_coupling_size_MHz": 4.35, "highest_NQR_line_MHz": 1.3}, "Se": {"Vzz_1e21_V_per_m2": -8.17, "asymmetry": 0.0}, "S": {"Vzz_1e21_V_per_m2": -6.35, "asymmetry": 0.0, "isotope": "33S", "quadrupole_coupling_size_MHz": 10.6, "highest_NQR_line_MHz": 5.32}}}, "structure": {"cell": {"a": 4.248, "c": 12.401}, "sites": [["Ba", "1a", 0, 0, 0], ["Ba", "1b", "1/3", "2/3", 0.4889], ["Cd", "1c", "2/3", "1/3", 0.2603], ["Cd", "1c", "2/3", "1/3", 0.7715], ["O", "1c", "2/3", "1/3", 0.4311], ["O", "1c", "2/3", "1/3", 0.9425], ["Se", "1a", 0, 0, 0.6885], ["S", "1b", "1/3", "2/3", 0.1908]], "relaxed_in": "r²SCAN+rVV10", "starting_structure": "a calculated one from the Open Quantum Materials Database"}, "ground_state": {"method": "r²SCAN+rVV10", "program": "dft", "energy_above_hull_meV_per_atom": 2, "magnetic_order": "none"}, "notes_on_the_results": {"notes": ["By Löwdin's projections, O1's p orbital along the axis of Vzz holds 1.63 electrons, and the two across it 1.73 each on average; O2's p orbital along the axis of Vzz holds 1.62 electrons, and the two across it 1.73 each on average. These counts move charge from anions to cations, so they compare only between sites with like neighbours, and to about 0.03 electron. In our tests an imbalance of under 0.2 electron followed the gradient poorly."]}, "run_times": {"this_property": ["r²SCAN+rVV10 single point with electric field gradients (8 atoms, 225 k-points): 19 s on 4 vCPUs (Intel Xeon).", "r²SCAN+rVV10 single point (8 atoms, 225 k-points): 19 s on 4 vCPUs (Intel Xeon).", "Together these used 2.5 vCPU-minutes."]}}